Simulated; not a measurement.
{"formula": "Sn3Te2Se", "space_group": "P-3m1", "property": "optical response and colour of a metal", "method": {"name": "r²SCAN+rVV10", "program": "dft", "known_error": "In our tests on 21 metals, its reflectance near 633 nm missed the measured one by 4 percentage points in the median, but by 19 to 28 in copper, TiN and AuAl₂, and in an earlier test by 38 in VN."}, "notes": ["The spectrum is that of independent particles, without local fields or spin–orbit coupling. The free electrons' damping isn't calculated, but taken as 0.1 eV. The transitions between bands are smeared by 0.1 eV, and their lifetimes, which would smooth peaks and dips, are left out.", "A reflectance is a flat surface's at normal incidence, and the colour is that of its mirror reflection in daylight. They and ε are means over polarisations. The film is free-standing and has that mean ε, and the sunlight is AM1.5G. The sphere is far smaller than the wavelength, and a value for a range is a mean over photon energy.", "The remaining notes are on the crystal's structure and ground state.", "The ground state's two gaps alone don't show whether spin–orbit coupling has inverted the bands."], "caution": "Some of these results are doubtful; see the notes after them.", "values": {"unscreened_plasma_energy_of_free_electrons_eV": null, "polarisation_of_plasmon_and_onset": "none, as they are those of the mean ε", "lowest_plasmon_eV": null, "interband_onset_eV": null, "reflectance_percent": {"450 nm": 70, "550 nm": 72, "633 nm": 70, "650 nm": 70}, "permittivity_at_633_nm": {"ε1": -9.1, "ε2": 51}, "interband_ε2": {"0.5 eV": 12, "0.75 eV": 23, "1 eV": 37, "1.25 eV": 50, "1.5 eV": 60, "2 eV": 49, "3 eV": 17, "5 eV": 2.6}, "plasmonic_quality_−ε1/ε2_at_633_nm": 0.18, "colour_CIELAB": {"L*": 88, "a*": 0, "b*": 1, "C*": 1}, "sunlight_absorbed_by_an_opaque_piece_percent": 33, "daylight_through_a_10_nm_film_percent": 9, "width_of_hyperbolic_range_eV": 0.0, "absorption_of_a_small_sphere_in_water_um2_per_um3": {"400 to 700 nm": 8.2, "700 to 1350 nm": 1.7}, "mean_interband_ε2_from_800_to_2500_nm": 37}, "structure": {"cell": {"a": 4.398, "c": 10.709}, "sites": [["Sn", "1a", 0, 0, 0], ["Sn", "2d", "1/3", "2/3", 0.3481], ["Te", "2d", "1/3", "2/3", 0.826], ["Se", "1b", 0, 0, 0.5]], "relaxed_in": "r²SCAN+rVV10", "starting_structure": "a calculated one from the Materials Project"}, "ground_state": {"method": "r²SCAN+rVV10", "program": "dft", "energy_above_hull_meV_per_atom": 19, "magnetic_order": "none"}, "notes_on_the_results": {"notes": ["In this method it is a semimetal, whose few free carriers depend on how the Fermi level is smeared. Their plasma energy comes out about 0.3 eV, which is too rough to count as a value, and the plasmon gets none either.", "Up to 8 eV, the mean ε₂ of the transitions between bands has local peaks of 66 at 1.6 eV and 5.1 at 7.3 eV. It is already over 1 at 0.3 eV, the lowest energy that is looked at, so no onset is given.", "The absorption of a small sphere of it in water has no strong, clear peak between 0.5 and 5 eV, but rises to 205 μm² per μm³ by 5 eV. The sphere's plasmon needs ε₁ near −3.5 and a small ε₂.", "From 6.45 eV to 6.54 eV, ε₁ is negative for one polarisation and positive for another, and that is the widest of several such stretches. But to count as hyperbolic it has to be larger in size than ε₂ in both, and no such range is 0.05 eV wide. Within that stretch it comes nearest at 6.48 eV, where ε is −1.2 + 3.9i across c and 0.17 + 4.3i along c.", "The remaining notes are on the crystal's structure and ground state.", "The ground state's bands, in r²SCAN+rVV10, touch or overlap only slightly, and that functional can close a real gap."]}, "run_times": {"this_property": ["r²SCAN+rVV10 single point with independent-particle optics (6 atoms, 243 k-points, 49 empty bands): 23 min on 4 vCPUs (Intel Xeon 6975P-C)."]}}